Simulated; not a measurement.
{"series": "Guests put into the same voids of amorphous W₃₉Si₂₃N₃₈, in which only the guest changes", "guest": "Ag", "host": "amorphous W₃₉Si₂₃N₃₈", "what": "One extra Ag atom, put in turn into each cell's roomiest void and the roomiest that lies 4.5 Å or more from that, and the lowest way that was found out of the place in which it comes to rest. That can be the site of a host atom, which it has pushed away. These are single hops, often uphill or with neighbours moving too, and not a path across the film.", "method": "Plane-wave PAW DFT in our DFT code, in neutral cells at the host's own lattice, with a Gaussian smearing of 0.1 eV and no vibrational terms. r²SCAN relaxed the atoms to about 0.025 eV/Å, and ran climbing-image elastic bands to 0.06, at the one k-point (¼, ¼, ¼) and without the program's default test that a top has only one unstable direction. Its energies are single points with a search for lower electronic states, on a shifted 2×2×2 mesh, with a smooth cutoff centred on 510 eV, and are extrapolated to no smearing. PBEsol and RPBE have the same structures, scaled to the host's volume in that functional, with no relaxation or search of their own, so a very low barrier can come out negative. They start from r²SCAN's state, or for a foreign guest from V to Ni afresh, with a moment on it.", "search": "The learned potential PET-MAD-S 1.6 let the guest fall, up to six times, to any lower state that it found within 2 Å or behind a barrier under 0.3 eV. It then pulled it in up to 16 directions until it rested in a well 2 Å or more away, and relaxed up to six of those paths. r²SCAN ran up to four of the lowest. From r²SCAN's start, another learned potential then made bands to up to 32 points around the guest, and r²SCAN ran up to three of the lowest. Where r²SCAN met a lower start, both searches proposed again from there, for up to six rounds in all. r²SCAN's lowest band from the last start that moves the guest 1.8 Å or more is given, with any that ends in a well preferred. In 4 of the voids a like guest's result pointed to a much lower path or site, so its path, or its whole structure with this guest in its place, was tried too, with more rounds from any lower start. ", "definitions": "The solution energy is the cell's with the guest, less the host's and that of an atom of the guest's element. Where the host relaxed to a lower state once the guest was taken out, that state is the reference (host_settled_by_eV). The barrier is the path's top over its start, and the top over the element is the sum of those two. Any settling of the glass along the path counts in its top and end. Where the guest's resting place includes the chief moves of a still lower state, which the same cell reached once a guest was taken out in another run, that one is the reference (host_settled_in_another_run_by_eV). An element's reference is its crystal, relaxed in each functional: face-centred cubic Ag. A rate is (kT/h) exp(−barrier/kT), with that prefactor assumed, for a guest that is already at the start. It ignores the hop back, and so is no rate of diffusion. Neighbours lie within 0.45 Å of the sum of the two covalent radii. Charges and volumes are Bader's, and are null where the program warned of unstable basins at or beside the guest, and for Be, whose charges proved erratic. Moments are Hirshfeld's, and in a host that is otherwise no magnet a small one on the cell alone may be an artefact. atoms_near lists those within 3.6 Å of the guest, by their x, y and z from it in Å. band is at the one k-point, and gives each image's distance of the guest from its start in Å, and its energy in eV. Of the other bands, an unfinished one was usually stopped as too high, so its top is no saddle, and one to no well ends under 0.05 eV below its top. band's_warnings are the program's own codes. estimated_change_at_a_relaxed_volume_eV comes from the pressures and the bulk modulus, and isn't included in any value.", "lab_check": "This missed its check. It rests on three loose measurements of Cu's activation energy, with a mark of 25% on average. The last probably includes the energy of solution, and our mean top over the element is 58% under it. We found no value that we could use for amorphous Ta–N, Ta–Si–N, Ti–Si–N, W–N or a carbide. In 32 scored cases in metallic glasses the same barrier was on average 53% off, and too low in all. So these single hops' barriers and rates shouldn't be taken for those of long-range diffusion. No solution energy was checked.", "known_errors": "Sites differ, so in nitrides and carbides a case's mean solution energy has a standard error of about 0.24 eV (34% of its typical size), and its mean barrier one of 0.23 eV (18%). In other hosts those are 0.16 eV (26%) and 0.18 eV (16%). A missed path leaves a barrier too high, and a missed site leaves a solution energy too high and usually its barrier too low. A settling of the glass that no run exposed counts as binding, and leaves a solution energy too low. The later rounds of the search lowered the first round's top by over 0.1 eV in 161 of 791 voids. In 5% of hops the motion across the top is chiefly the host's, so the barrier of the guest's own step may differ. In 15 cases, a search twice as hard from another seed moved 90 solution energies by a mean of 0.24 eV (31% of their mean size): 22 down and 14 up by over 0.1 eV, and at worst by 2.0. It moved 88 barriers by a mean of 0.29 eV (22% of their mean size): 22 down and 24 up by over 0.1 eV, and at worst by 2.5. It moved those 15 cases' mean barriers by a mean of 0.16 eV (12% of their mean size). Going from the one k-point to the mesh moved 1309 barriers of voids and vacancies by a mean of 0.05 eV (5% of their mean size), and a 3×3×3 mesh then moved 16 voids' barriers by a mean of 0.02 eV (1% of their mean size). VASP's r²SCAN, on the same structures, differed from 23 barriers by a mean of 0.005 eV (0.5% of their mean size). The test of a top's order left 13 voids' barriers unchanged, 12 of them in metallic glasses. Three more, in trial cells of nitrides, gave no comparison, as the repeat found a lower start. No larger cell was tried.", "the_host": {"cells": "3 periodic cells with no surface, chosen from four or five for a low energy and no strong Bragg peak, though so small a cell can be partly ordered or demixed. Learned potentials quenched them from the melt (NEP89, under 1 GPa, at about 7 and 30 K/ps), with springs to keep hot anions from pairing. The learned PET-MAD-S 1.6 annealed each briefly and kept whichever of 330 or more local disturbances, swaps of unlike atoms among them, lowered it, and r²SCAN relaxed it to about zero stress. Such a glass can still settle further, and a deposited film can be more porous, less pure or crystalline.", "atoms_in_a_cell": {"N": 43, "Si": 26, "W": 43}, "in_r²SCAN_without_spin": {"density_g_cm3": 10.99, "one_cell's_rough_bulk_modulus_GPa": 190, "states_at_the_Fermi_level_per_eV_and_atom": 0.27, "mean_Bader_charges_e": {"N": -1.89, "Si": 1.61, "W": 0.91}}}, "over_the_voids": {"solution_energy_eV": {"count": 6, "mean": {"PBEsol": 0.42, "RPBE": 0.86}, "r²SCAN's_range": [-0.02, 1.28], "r²SCAN's_standard_error": 0.2, "methods'_agreement_beyond_0.05_eV": {"on_each_member's_sign": {"agree": 5, "disagree": 0, "too_close_to_tell": 1}, "on_each_pair's_order": {"agree": 13, "disagree": 2}}}, "barrier_eV": {"count": 6, "mean": {"PBEsol": 1.8, "RPBE": 1.71}, "r²SCAN's_range": [1.12, 2.9], "r²SCAN's_standard_error": 0.29, "methods'_agreement_beyond_0.05_eV": {"on_each_member's_sign": {"agree": 6, "disagree": 0}, "on_each_pair's_order": {"agree": 12, "disagree": 1, "too_close_to_tell": 2}}}, "top_over_the_element_eV": {"count": 6, "mean": {"PBEsol": 2.22, "RPBE": 2.57}, "r²SCAN's_range": [4.18], "r²SCAN's_standard_error": 0.35, "methods'_agreement_beyond_0.05_eV": {"on_each_member's_sign": {"agree": 6, "disagree": 0}, "on_each_pair's_order": {"agree": 12, "disagree": 2, "too_close_to_tell": 1}}}}, "voids": [{"cell": 1, "solution_energy_eV": {"r²SCAN": 1.28, "PBEsol": 1.03, "RPBE": 1.45}, "barrier_eV": {"r²SCAN": 2.9, "PBEsol": 2.57, "RPBE": 2.67}, "top_over_the_element_eV": {"r²SCAN": 4.18, "PBEsol": 3.6, "RPBE": 4.12}, "end_over_start_eV": {"r²SCAN": 2.37, "PBEsol": 2.04, "RPBE": 2.15}, "log10_of_the_hop's_rate_per_s": {"100 °C": {"r²SCAN": -26.2, "PBEsol": -21.8, "RPBE": -23.1, "spread": 4.4}, "400 °C": {"r²SCAN": -8.5, "PBEsol": -6.1, "RPBE": -6.8, "spread": 2.4}}, "host_settled_in_another_run_by_eV": {"r²SCAN": 1.18}, "in_r²SCAN": {"start's_distance_from_the_void_Å": 0.6, "at_the_start": {"neighbours": {"N": {"count": 3, "shortest_Å": 2.27, "mean_Å": 2.42}, "Si": {"count": 2, "shortest_Å": 2.54, "mean_Å": 2.6}, "W": {"count": 3, "shortest_Å": 2.91, "mean_Å": 3.09}}, "charge_e": 0.31, "volume_Å³": 17.5, "moment_μB": 0.0}, "host_atoms_displaced_over_1_Å_at_the_start": {"Si": 1, "W": 2}, "rise_in_the_cell's_pressure_on_insertion_GPa": 1.01, "estimated_change_at_a_relaxed_volume_eV": {"solution_energy": -0.15, "barrier": -0.08}, "at_the_top": {"neighbours": {"N": {"count": 3, "shortest_Å": 2.04, "mean_Å": 2.31}, "Si": {"count": 2, "shortest_Å": 2.37, "mean_Å": 2.48}, "W": {"count": 5, "shortest_Å": 2.71, "mean_Å": 2.95}}, "charge_e": 0.14, "volume_Å³": 16.9, "moment_μB": 0.0, "atoms_near": "N -0.24 -0.98 -1.77; N 1.04 -0.88 1.86; Si -0.45 -0.08 2.33; Si 2.39 -0.63 0.74; N -0.12 2.57 -0.32; W -2.06 1.75 -0.22; W 0.04 2.33 1.67; W -0.28 0.94 -2.72; N 2.76 -0.21 -0.96; W -2.19 -0.71 -1.90; N -2.99 0.01 -0.27; W -2.80 -0.33 1.72; Si 0.90 -1.59 -2.83; N 2.72 -2.31 0.27"}, "moving_most_across_the_top": "the guest", "at_the_end": {"neighbours": {"N": {"count": 4, "shortest_Å": 2.32, "mean_Å": 2.42}, "Si": {"count": 3, "shortest_Å": 2.4, "mean_Å": 2.71}, "W": {"count": 4, "shortest_Å": 2.69, "mean_Å": 2.82}}, "charge_e": 0.09, "volume_Å³": 15.6, "moment_μB": 0.0}, "jump_Å": 3.16, "neighbours_left_behind": 6, "other_atoms_that_moved_over_1_Å": ["N 1.4", "W 1.0"], "band": [[0.0, 0.0], [0.1, 0.37], [0.1, 1.2], [0.4, 1.66], [1.2, 2.63], [2.0, 2.94], [2.5, 2.67], [3.0, 2.61], [3.2, 2.47]], "other_bands'_tops_eV": ["3.29", "4.34 (unfinished)"], "proposed_paths_that_gave_no_band": 2, "moved_with_spin": false, "rise_in_the_cell's_pressure_from_start_to_top_GPa": 0.41}}, {"cell": 1, "solution_energy_eV": {"PBEsol": 0.21, "RPBE": 0.55}, "barrier_eV": {"PBEsol": 1.21, "RPBE": 1.15}, "top_over_the_element_eV": {"PBEsol": 1.42, "RPBE": 1.71}, "end_over_start_eV": {"RPBE": 1.12}, "log10_of_the_hop's_rate_per_s": {"100 °C": {"r²SCAN": -2.9, "PBEsol": -3.5, "RPBE": -2.7, "spread": 0.8}, "400 °C": {"r²SCAN": 4.4, "PBEsol": 4.1, "RPBE": 4.5, "spread": 0.4}}, "host_settled_by_eV": {"r²SCAN": 0.18}, "in_r²SCAN": {"start's_distance_from_the_void_Å": 1.7, "at_the_start": {"neighbours": {"N": {"count": 1, "shortest_Å": 2.16, "mean_Å": 2.16}, "Si": {"count": 2, "shortest_Å": 2.33, "mean_Å": 2.63}, "W": {"count": 3, "shortest_Å": 2.94, "mean_Å": 3.07}}, "charge_e": -0.07, "volume_Å³": 20.1, "moment_μB": 0.0}, "host_atoms_displaced_over_1_Å_at_the_start": {"N": 1}, "rise_in_the_cell's_pressure_on_insertion_GPa": 0.98, "estimated_change_at_a_relaxed_volume_eV": {"solution_energy": -0.1, "barrier": -0.04}, "at_the_top": {"neighbours": {"N": {"count": 2, "shortest_Å": 2.39, "mean_Å": 2.46}, "Si": {"count": 3, "shortest_Å": 2.62, "mean_Å": 2.66}, "W": {"count": 2, "shortest_Å": 2.54, "mean_Å": 2.85}}, "charge_e": 0.14, "volume_Å³": 18.6, "moment_μB": 0.0}, "moving_most_across_the_top": "the guest", "at_the_end": {"neighbours": {"N": {"count": 3, "shortest_Å": 2.36, "mean_Å": 2.47}, "Si": {"count": 3, "shortest_Å": 2.67, "mean_Å": 2.69}, "W": {"count": 2, "shortest_Å": 2.58, "mean_Å": 2.79}}, "charge_e": 0.18, "volume_Å³": 17.5, "moment_μB": 0.0}, "jump_Å": 2.64, "neighbours_left_behind": 5, "other_atoms_that_moved_over_1_Å": [], "band": [[0.0, 0.0], [0.3, 0.06], [0.7, 0.25], [1.1, 0.58], [1.9, 1.19], [2.1, 1.26], [2.6, 1.19]], "other_bands'_tops_eV": ["1.26", "1.26", "3.53 (unfinished)", "5.90 (unfinished)"], "moved_with_spin": false, "rise_in_the_cell's_pressure_from_start_to_top_GPa": 0.27}}, {"cell": 2, "doubts": ["Some of these results are doubtful; see the notes after them."], "solution_energy_eV": {"r²SCAN": 0.69, "PBEsol": 0.47, "RPBE": 0.81}, "barrier_eV": {"r²SCAN": 1.68, "PBEsol": 1.61}, "top_over_the_element_eV": {"r²SCAN": 2.37, "PBEsol": 2.08, "RPBE": 2.41}, "end_over_start_eV": {"r²SCAN": 1.64, "PBEsol": 1.56, "RPBE": 1.57}, "log10_of_the_hop's_rate_per_s": {"100 °C": {"r²SCAN": -9.8, "PBEsol": -8.9, "RPBE": -8.7, "spread": 1.1}, "400 °C": {"r²SCAN": 0.6, "PBEsol": 1.1, "RPBE": 1.2, "spread": 0.6}}, "in_r²SCAN": {"start's_distance_from_the_void_Å": 1.2, "at_the_start": {"neighbours": {"N": {"count": 2, "shortest_Å": 2.2, "mean_Å": 2.3}, "Si": {"count": 4, "shortest_Å": 2.4, "mean_Å": 2.72}, "W": {"count": 4, "shortest_Å": 3.01, "mean_Å": 3.29}}, "charge_e": 0.26, "volume_Å³": 17.8, "moment_μB": 0.0}, "host_atoms_displaced_over_1_Å_at_the_start": {}, "rise_in_the_cell's_pressure_on_insertion_GPa": 0.98, "estimated_change_at_a_relaxed_volume_eV": {"solution_energy": -0.03, "barrier": -0.04}, "at_the_top": {"neighbours": {"N": {"count": 3, "shortest_Å": 2.13, "mean_Å": 2.23}, "Si": {"count": 3, "shortest_Å": 2.53, "mean_Å": 2.61}}, "charge_e": 0.46, "volume_Å³": 17.7, "moment_μB": 0.0}, "moving_most_across_the_top": "the guest", "at_the_end": {"neighbours": {"N": {"count": 2, "shortest_Å": 2.08, "mean_Å": 2.09}, "Si": {"count": 4, "shortest_Å": 2.64, "mean_Å": 2.71}, "W": {"count": 1, "shortest_Å": 3.23, "mean_Å": 3.23}}, "charge_e": 0.45, "volume_Å³": 17.4, "moment_μB": 0.0}, "jump_Å": 3.24, "neighbours_left_behind": 9, "other_atoms_that_moved_over_1_Å": [], "band": [[0.0, 0.0], [0.6, 0.05], [1.1, 0.2], [1.6, 0.84], [2.1, 1.42], [2.7, 1.67], [3.2, 1.62]], "other_bands'_tops_eV": ["3.58 (unfinished)", "3.58 (unfinished)", "3.74 (unfinished)", "3.74 (unfinished)", "3.89 (unfinished)"], "proposed_paths_that_gave_no_band": 1, "moved_with_spin": false, "rise_in_the_cell's_pressure_from_start_to_top_GPa": 0.59}, "notes_on_the_results": {"doubts": ["The end lies under 0.05 eV below the top, on the band or in the single points, so the guest may fall straight back."]}}, {"cell": 2, "solution_energy_eV": {"PBEsol": 0.4, "RPBE": 0.85}, "end_over_start_eV": {"PBEsol": 1.77, "RPBE": 1.57}, "log10_of_the_hop's_rate_per_s": {"100 °C": {"r²SCAN": -13.6, "PBEsol": -11.6, "RPBE": -9.1, "spread": 4.5}, "400 °C": {"r²SCAN": -1.6, "PBEsol": -0.4, "RPBE": 1.0, "spread": 2.6}}, "in_r²SCAN": {"start's_distance_from_the_void_Å": 0.6, "at_the_start": {"neighbours": {"N": {"count": 1, "shortest_Å": 2.24, "mean_Å": 2.24}, "Si": {"count": 1, "shortest_Å": 2.68, "mean_Å": 2.68}, "W": {"count": 8, "shortest_Å": 2.64, "mean_Å": 2.96}}, "charge_e": -0.09, "volume_Å³": 16.6, "moment_μB": 0.0}, "host_atoms_displaced_over_1_Å_at_the_start": {}, "rise_in_the_cell's_pressure_on_insertion_GPa": 1.21, "estimated_change_at_a_relaxed_volume_eV": {"solution_energy": -0.04, "barrier": -0.07}, "at_the_top": {"neighbours": {"N": {"count": 1, "shortest_Å": 2.09, "mean_Å": 2.09}, "Si": {"count": 2, "shortest_Å": 2.78, "mean_Å": 2.88}, "W": {"count": 8, "shortest_Å": 2.57, "mean_Å": 3.02}}, "charge_e": -0.09, "volume_Å³": 17.5, "moment_μB": 0.0}, "moving_most_across_the_top": "the guest", "at_the_end": {"neighbours": {"N": {"count": 1, "shortest_Å": 2.08, "mean_Å": 2.08}, "Si": {"count": 1, "shortest_Å": 2.71, "mean_Å": 2.71}, "W": {"count": 6, "shortest_Å": 2.59, "mean_Å": 2.8}}, "charge_e": -0.17, "volume_Å³": 17.6, "moment_μB": 0.0}, "jump_Å": 2.19, "neighbours_left_behind": 7, "other_atoms_that_moved_over_1_Å": ["W 1.6"], "band": [[0.0, 0.0], [0.1, 0.07], [0.1, 0.15], [0.2, 0.17], [0.3, 0.74], [0.4, 1.13], [1.0, 1.53], [1.5, 1.88], [1.9, 2.04], [2.2, 1.98]], "other_bands'_tops_eV": ["3.68", "4.30", "5.09 (unfinished)", "5.61 (unfinished)"], "proposed_paths_that_gave_no_band": 2, "moved_with_spin": false, "rise_in_the_cell's_pressure_from_start_to_top_GPa": 0.84}}, {"cell": 3, "solution_energy_eV": {"r²SCAN": 1.23, "PBEsol": 1.09, "RPBE": 1.51}, "barrier_eV": {"r²SCAN": 1.12, "PBEsol": 0.96, "RPBE": 0.85}, "top_over_the_element_eV": {"r²SCAN": 2.35, "PBEsol": 2.06, "RPBE": 2.36}, "end_over_start_eV": {"r²SCAN": 0.09, "PBEsol": -0.02, "RPBE": -0.11}, "log10_of_the_hop's_rate_per_s": {"100 °C": {"r²SCAN": -2.3, "PBEsol": -0.1, "RPBE": 1.5, "spread": 3.8}, "400 °C": {"r²SCAN": 4.7, "PBEsol": 5.9, "RPBE": 6.8, "spread": 2.1}}, "in_r²SCAN": {"start's_distance_from_the_void_Å": 0.6, "at_the_start": {"neighbours": {"N": {"count": 3, "shortest_Å": 2.19, "mean_Å": 2.29}, "Si": {"count": 2, "shortest_Å": 2.88, "mean_Å": 2.94}, "W": {"count": 2, "shortest_Å": 2.79, "mean_Å": 2.93}}, "charge_e": 0.53, "volume_Å³": 16.9, "moment_μB": 0.0}, "host_atoms_displaced_over_1_Å_at_the_start": {}, "rise_in_the_cell's_pressure_on_insertion_GPa": 0.89, "estimated_change_at_a_relaxed_volume_eV": {"solution_energy": -0.02, "barrier": -0.11}, "at_the_top": {"neighbours": {"N": {"count": 5, "shortest_Å": 2.32, "mean_Å": 2.42}, "Si": {"count": 2, "shortest_Å": 2.6, "mean_Å": 2.67}, "W": {"count": 3, "shortest_Å": 2.84, "mean_Å": 3.04}}, "charge_e": 0.54, "volume_Å³": 16.4, "moment_μB": 0.0, "atoms_near": "N -1.99 -1.19 0.08; N 0.47 0.47 -2.25; N -1.23 1.00 1.76; N 1.79 -1.52 -0.90; N 1.04 -0.36 2.30; Si 0.71 -1.24 -2.18; N 2.03 1.69 0.65; Si -2.12 -0.45 1.67; W 0.61 1.61 2.26; W 1.68 1.75 -1.58; N -0.61 -2.37 -2.29; W -1.18 -3.15 -0.37; Si -3.30 -0.53 -0.87"}, "moving_most_across_the_top": "the guest", "at_the_end": {"neighbours": {"N": {"count": 2, "shortest_Å": 2.27, "mean_Å": 2.4}, "Si": {"count": 2, "shortest_Å": 2.75, "mean_Å": 2.83}, "W": {"count": 5, "shortest_Å": 2.78, "mean_Å": 2.93}}, "charge_e": 0.13, "volume_Å³": 17.2, "moment_μB": 0.0}, "jump_Å": 2.42, "neighbours_left_behind": 5, "other_atoms_that_moved_over_1_Å": ["N 1.9"], "band": [[0.0, 0.0], [0.0, 0.39], [0.1, 0.42], [0.1, 0.55], [0.5, 0.72], [1.2, 1.03], [1.9, 0.85], [2.4, 0.62], [2.4, 0.04]], "other_bands'_tops_eV": ["3.70 (unfinished)"], "moved_with_spin": false, "rise_in_the_cell's_pressure_from_start_to_top_GPa": 1.47}}, {"cell": 3, "solution_energy_eV": {"r²SCAN": -0.02, "PBEsol": -0.7, "RPBE": -0.01}, "end_over_start_eV": {"PBEsol": 1.53, "RPBE": 1.65}, "log10_of_the_hop's_rate_per_s": {"100 °C": {"r²SCAN": -20.3, "PBEsol": -22.9, "RPBE": -19.2, "spread": 3.7}, "400 °C": {"r²SCAN": -5.2, "PBEsol": -6.7, "RPBE": -4.6, "spread": 2.1}}, "in_r²SCAN": {"start's_distance_from_the_void_Å": 1.7, "at_the_start": {"neighbours": {"N": {"count": 1, "shortest_Å": 2.5, "mean_Å": 2.5}, "Si": {"count": 2, "shortest_Å": 2.54, "mean_Å": 2.69}, "W": {"count": 4, "shortest_Å": 2.88, "mean_Å": 3.03}}, "charge_e": 0.06, "volume_Å³": 18.4, "moment_μB": 0.0}, "host_atoms_displaced_over_1_Å_at_the_start": {"N": 4, "Si": 6, "W": 4}, "rise_in_the_cell's_pressure_on_insertion_GPa": 1.31, "estimated_change_at_a_relaxed_volume_eV": {"solution_energy": -0.04, "barrier": -0.13}, "at_the_top": {"neighbours": {"N": {"count": 3, "shortest_Å": 2.26, "mean_Å": 2.39}, "Si": {"count": 2, "shortest_Å": 2.47, "mean_Å": 2.5}, "W": {"count": 4, "shortest_Å": 2.65, "mean_Å": 3.12}}, "charge_e": 0.22, "volume_Å³": 18.8, "moment_μB": 0.0}, "moving_most_across_the_top": "the guest", "at_the_end": {"neighbours": {"N": {"count": 3, "shortest_Å": 2.25, "mean_Å": 2.36}, "Si": {"count": 2, "shortest_Å": 2.66, "mean_Å": 2.68}, "W": {"count": 3, "shortest_Å": 2.8, "mean_Å": 2.93}}, "charge_e": 0.32, "volume_Å³": 16.7, "moment_μB": 0.0}, "jump_Å": 3.97, "neighbours_left_behind": 5, "other_atoms_that_moved_over_1_Å": [], "band": [[0.0, 0.0], [0.1, 0.47], [0.1, 0.53], [0.3, 0.84], [1.5, 1.86], [2.5, 2.63], [3.4, 2.2], [3.8, 1.97], [3.9, 1.82], [3.9, 1.73], [4.0, 1.63]], "other_bands'_tops_eV": ["2.72", "2.84 (unfinished)", "3.58 (unfinished)", "4.82 (unfinished)"], "moved_with_spin": false, "rise_in_the_cell's_pressure_from_start_to_top_GPa": 1.41}}], "run_times": ["a search for paths on the learned potential PET-MAD-S 1.6 (113 atoms): 5,199 s on 16 vCPUs (AMD EPYC).", "r²SCAN relaxations and elastic bands in our DFT code, for a guest in a void, 28 runs (113 atoms): 13 to 99 s each on one H100.", "searches for saddles and their ends with a learned potential, and not DFT, 11 runs (113 atoms): 45 to 99 s each on one shared H100.", "a search for paths on the learned potential PET-MAD-S 1.6, 5 runs (113 atoms): 1,070 to 2,497 s each on 4 vCPUs (AMD EPYC).", "searches for lower electronic states, and single points in r²SCAN, PBEsol and RPBE, in our DFT code, 9 runs (112 to 113 atoms): 30 to 98 s each on one H100.", "r²SCAN relaxation of an element's crystal in our DFT code (1 atoms): 8 s on 8 vCPUs (AMD EPYC).", "PBEsol relaxation of an element's crystal in our DFT code (1 atoms): 6 s on 8 vCPUs (AMD EPYC).", "RPBE relaxation of an element's crystal in our DFT code (1 atoms): 7 s on 8 vCPUs (AMD EPYC).", "searches for lower electronic states, and single points in r²SCAN, PBEsol and RPBE, in our DFT code, 2 runs (112 atoms): 32 s each on one H200."]}